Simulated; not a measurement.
{"formula": "ScFeNiGe2", "space_group": "I-4m2", "property": "magnetic ordering temperature, exchange couplings and magnons", "method": {"name": "r²SCAN linear response, with a classical Monte Carlo", "program": "The DFT code and UppASD 6.0.2"}, "notes": ["The spins are turned slightly, with all the electrons free to relax, and the energy is mapped on E = −Σ J e·e over pairs of unit vectors, so a positive J favours parallel spins.", "The model leaves out anisotropy, which can hold a collinear order against a small gain.", "The Curie–Weiss temperature is much rougher than an ordering temperature, and can have the wrong sign where couplings compete.", "A coupling's neighbours are the number of such pairs that an atom of its first site has, on average.", "The remaining notes are on the crystal's structure and ground state.", "r²SCAN puts the magnetic metals Cr, Fe and Co too low in energy beside many of their compounds, so one that has been made can seem unstable, most of all where that element is among its competing phases.", "r²SCAN can give a metal moments that are too large, or that the real one lacks, and can choose the wrong order."], "caution": "Some of these results are doubtful; see the notes after them.", "structure": {"cell": {"a": 3.87, "c": 10.201}, "sites": [["Sc", "2a", 0, 0, 0], ["Fe", "2c", 0, 0.5, 0.25], ["Ni", "2d", 0, 0.5, 0.75], ["Ge", "4e", 0, 0, 0.3816]], "relaxed_in": "r²SCAN", "starting_structure": "a calculated one from the Alexandria database"}, "values": {"neel_temperature_K": null, "mean_field_temperature_K": null, "curie_weiss_temperature_K": 26, "model_keeps_the_order": false, "magnon_bandwidth_meV": null, "mean_spins_with_what_they_induce_μB": {"Fe": 2.86}, "chief_couplings": [{"pair": "Fe–Fe", "distance_Å": 3.87, "neighbours": 4, "spins": "opposed", "J_meV": -6.2}, {"pair": "Fe–Fe", "distance_Å": 5.47, "neighbours": 4, "spins": "parallel", "J_meV": 18.0}, {"pair": "Fe–Fe", "distance_Å": 5.79, "neighbours": 8, "spins": "half opposed", "J_meV": -2.2}, {"pair": "Fe–Fe", "distance_Å": 7.74, "neighbours": 4, "spins": "parallel", "J_meV": -1.5}, {"pair": "Fe–Fe", "distance_Å": 7.97, "neighbours": 8, "spins": "parallel", "J_meV": -2.2}, {"pair": "Fe–Fe", "distance_Å": 7.97, "neighbours": 8, "spins": "opposed", "J_meV": -1.3}, {"pair": "Fe–Fe", "distance_Å": 8.65, "neighbours": 4, "spins": "opposed", "J_meV": -0.8}, {"pair": "Fe–Fe", "distance_Å": 8.65, "neighbours": 4, "spins": "opposed", "J_meV": 0.8}, {"pair": "Fe–Fe", "distance_Å": 9.67, "neighbours": 4, "spins": "opposed", "J_meV": -1.5}, {"pair": "Fe–Fe", "distance_Å": 9.67, "neighbours": 4, "spins": "parallel", "J_meV": -0.1}]}, "ground_state": {"method": "r²SCAN", "program": "dft", "energy_above_hull_meV_per_atom": 93, "magnetic_order": "antiferromagnetic"}, "notes_on_the_results": {"notes": ["In this calculation it is a metal.", "All of one atom's couplings add up to: Fe +88.0 meV. In such a sum each counts as positive where it favours this order. The model fades them out between 12 and 24 Å, and each sum is of the faded ones, though the chief couplings are given whole. Pairs that the crystal's symmetry relates have different couplings in this order, which no Heisenberg model on a rigid lattice would give. One cause may be that the order strains the cell, so that the pairs' lengths differ from those listed by up to 0.02 Å. The couplings are therefore averaged, and then add up to: Fe +94.3 meV. In the model, parallel spins lie 44 meV per spin above this order, with the structure held.", "Cooled in UppASD, the model ends in another collinear order, 0.39 meV per spin below this order. That gain is 0.8% of the cooled state's energy. In that state the Fe–Fe pairs at 3.87 Å that are opposed in this order have a mean cosine of +1.00, and the Fe–Fe pairs at 7.97 Å that are parallel in this order have a mean cosine of −1.00. That is for the averaged couplings. With those that were calculated, a small turn lowers this order's energy markedly, so a canted state or another order may lie lower.", "In a classical Monte Carlo (UppASD) the cooled state orders at 235 K, against 368 K in mean field. Since that state isn't the collinear order that was calculated, neither of its temperatures is given as a value. Couplings from small turns may not hold so far from the calculated order, so they suggest only that turning some spins would lower it.", "The response is on a k-mesh of 675 points, with a smearing of 0.1 eV.", "A metal's distant couplings converge slowly. In our test on 142 metals of up to 16 atoms, by the force theorem, a k-mesh 1.5 times as fine, with the couplings faded out by 36 Å, changed the mean-field temperature by a median 1%. It changed those stiffnesses and magnon speeds that we would give as values by a median 3%, and one in ten by over 14%, and it reversed the order's stability against small turns in 9 of the metals.", "The remaining notes are on the crystal's structure and ground state.", "In its magnetic order, a distortion strains the crystal by up to 0.3%, which is averaged out in the structure that is given."]}, "run_times": {"this_property": ["r²SCAN single point (10 atoms, 96 k-points, spin-polarised, light settings): 12 s on 4 vCPUs (Intel Xeon).", "r²SCAN single point with exchange couplings (10 atoms, 675 k-points, spin-polarised): 11 min on 16 vCPUs (Intel Xeon).", "UppASD, classical Heisenberg Monte Carlo temperature scan with the model's ground state (2 spins and 780 couplings per cell, supercells of some thousands of spins): 9.1 min on 2 vCPUs (AMD EPYC).", "Together these used 3.2 vCPU-hours."]}}